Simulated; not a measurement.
{"formula": "Rb2TaI2Br4", "space_group": "Fmmm", "property": "magnetic ground state among collinear orders", "method": {"name": "r²SCAN+rVV10", "program": "dft", "known_error": "On insulators without a U in our tests, it told rightly whether a magnet has a net moment or is an antiferromagnet in 124 of 135, missed measured ordered moments by 0.4 μB on average, and gave an order to 9 of 22 that really have none. Its competing phases and elements may have used any of our builds. Put on one zero, their energies agreed within 0.13 meV per atom in nine of ten, but about one magnetic run in fifty ended in another state."}, "notes": ["The moments are spins alone, and a site's is that within a sphere whose radius is about 0.4 of its atom's shortest bond. That holds only a third to three quarters of a 4d or 5d ion's spin.", "The values with spin–orbit coupling rest on a further run, with no atom moved and the spins started along c. All the others leave it out.", "Without a U, the gap in r²SCAN+rVV10 of a compound with moments on an open d shell can be several times too narrow.", "The magnetic orders were compared without spin–orbit coupling, which is strong on Ta, and can change which is lowest."], "caution": "Some of these results are doubtful; see the notes after them.", "values": {"magnetic_order": "antiferromagnetic", "kind_of_order_is_decided_in_this_method": true, "net_moment_μB_per_formula_unit": 0.0, "site_moments_μB": {"Ta": [0.58, -0.58]}, "with_spin_orbit": {"sizes_of_spin_moments_μB": {"Ta": 0.58}}, "without_it_on_the_same_k_points": {"sizes_of_spin_moments_μB": {"Ta": 0.59}}, "list_of_orders": [{"order": "the ground state's order (spins opposed in all of the Ta–Ta pairs at 7.51 Å and none at 7.60 Å)", "energy_meV_per_magnetic_atom": -8.3}, {"order": "spins opposed in none of the Ta–Ta pairs at 7.51 Å and all at 7.60 Å", "energy_meV_per_magnetic_atom": -8.2}, {"order": "spins opposed in half of the Ta–Ta pairs at 7.51 Å and half at 7.60 Å", "energy_meV_per_magnetic_atom": -4.2}, {"order": "parallel spins", "energy_meV_per_magnetic_atom": 0}]}, "structure": {"cell": {"a": 10.167, "b": 11.055, "c": 11.286}, "sites": [["Rb", "8f", 0.25, 0.25, 0.25], ["Ta", "4a", 0, 0, 0], ["I", "8i", 0, 0, 0.2495], ["Br", "8g", 0.2476, 0, 0], ["Br", "8h", 0, 0.2348, 0]], "relaxed_in": "r²SCAN+rVV10", "starting_structure": "a calculated one, made by putting other elements into a structure from the Materials Project or the Crystallography Open Database and relaxing it with the learned potential PET-OMat"}, "ground_state": {"method": "r²SCAN+rVV10", "program": "dft", "energy_above_hull_meV_per_atom": 3}, "notes_on_the_results": {"notes": ["By their coarse meshes of k-points, the list's energies can be several meV off.", "Spins are opposed in all of the Ta–Ta pairs at 7.51 Å and in none at 7.60 Å. The spins form alternating (010) layers, 5.5 Å apart. With its spins parallel, the net moment is 1.00 μB per formula unit, which counts the spin outside the spheres too.", "This is the lowest state found from ten collinear starts. The list's distances and energies, per Ta, are from rougher runs with fewer k-points, on the structure relaxed from parallel spins. With the two compared states relaxed and with the full k-points, this state lies 8.4 meV per Ta below parallel spins. The list leaves out further states, from +0.2 up."]}}